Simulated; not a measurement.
{"formula": "CaZn2F6", "space_group": "P-31m", "property": "electronic permittivity and Born charges", "method": {"name": "HSE06 perturbation theory, with the ions held, on the structure from r²SCAN", "program": "dft", "known_error": "In our tests of HSE06 on 19 crystals without moments, the electronic permittivity was typically 2% from the measured one, and at worst 35% too low."}, "notes": ["The indices and the reflectance, at normal incidence, hold well below the gap and above the vibrations, and the polarisability is by Clausius and Mossotti's relation. A single permittivity is a mean over directions, and the single index and the reflectance follow from the mean electronic permittivity. The principal indices are listed lowest first, and the birefringence is their spread.", "Tensors have x along a and y in the plane of a and b, and a Born tensor is that of the atom at its site's listed position, with a row for each direction of the field.", "The structure's stability wasn't tested in HSE06.", "The remaining notes are on the crystal's structure and ground state.", "The gap of a halide in r²SCAN is typically 25 to 35% too narrow, by our tests."], "structure": {"cell": {"a": 5.25, "c": 4.883}, "sites": [["Ca", "1a", 0, 0, 0], ["Zn", "2d", "1/3", "2/3", 0.5], ["F", "6k", 0.3516, 0, 0.2746]], "relaxed_in": "r²SCAN", "starting_structure": "a calculated one from the Alexandria database"}, "values": {"electronic_permittivity": 2.14, "refractive_index": 1.46, "principal_refractive_indices": [1.444, 1.472, 1.472], "birefringence": 0.028, "reflectance_below_the_gap": 0.035, "electronic_polarisability_Å3_per_formula_unit": 7.66, "electronic_permittivity_tensor": [[2.17, 0, 0], [0, 2.17, 0], [0, 0, 2.08]], "born_charges_e": [{"site": "Ca", "mean": 2.42, "tensor": [[2.34, 0, 0], [0, 2.34, 0], [0, 0, 2.56]]}, {"site": "Zn", "mean": 2.18, "tensor": [[2.32, 0, 0], [0, 2.32, 0], [0, 0, 1.92]]}, {"site": "F", "mean": -1.13, "tensor": [[-1.1, 0, -0.33], [0, -1.23, 0], [-0.35, 0, -1.07]]}]}, "ground_state": {"method": "r²SCAN", "program": "dft", "energy_above_hull_meV_per_atom": 17, "magnetic_order": "none"}, "run_times": {"this_property": ["HSE06 single point (9 atoms, 3×3×3 k-mesh): 7 s on 16 vCPUs (AMD EPYC).", "HSE06 DFPT permittivity and Born charges with their ground state (9 atoms, 3×3×3 k-mesh, further k-points of its own for the field's response): 19 s on 16 vCPUs (AMD EPYC).", "Together these used 6.9 vCPU-minutes."]}}